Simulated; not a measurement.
{"molecule": "RhCp2", "what": "How bis(cyclopentadienyl)rhodium ionises, takes up an electron and breaks into ions, in the gas", "formula": "C10H10Rh", "ligands": {"Cp": "cyclopentadienyl"}, "about": "Each species is calculated as one molecule in vacuum, in its lowest form found. Molecules are chosen to fill series, and some have never been made.", "series": ["The ions of MCp2, in the gas", "The ions of RhX2, in the gas", "Ions by the loss of Cp from MCp2, in the gas", "Ions by the loss of X from RhX2, in the gas"], "method": {"program": "PySCF 2.15.1, with density fitting. Our own code converges most of its orbitals, by direct minimisation, moves the atoms, and does some of its sums in a faster order.", "structures": "Relaxed in ωB97X-D3(BJ) and def2-TZVP (def2-SVP on C and H past 12 atoms), with core potentials beyond Kr, and with diffuse s and p functions for an anion. Differences of its forces gave the harmonic vibrations. Hirshfeld's charges and spins rest on spherical, spin-restricted Hartree–Fock atoms in their ground configurations, with fractional fillings.", "search": "A neutral's shapes, conformers and spins were searched with the learned potential OrbMol-v2, and then with DFT. Each ion was relaxed in its likely spins, first in def2-SVP, from the neutral's structure, from forms that the potential proposed and, with up to 8 atoms, from stretched and bent ones. It's the lowest form that any start reached, even if its bonds changed. Other isomers weren't searched for, and may lie lower.", "energies": "Differences of single points on those structures, with all electrons and scalar relativity (X2C), in x2c-TZVPPall with diffuse s, p and d functions (on H, x2c-TZVPall with a diffuse s). Each electronic state is the lowest found in ωB97X-D3(BJ), and the other methods start from it. Open shells are unrestricted, and so is a singlet where that was found to lower it. The main method is ωB97M-V, whose VV10 term is added after convergence, and B2GP-PLYP is a double hybrid. Each species has the spin that is lowest in ωB97M-V, unless all three other functionals put another lower. PBE0, and r²SCAN more so, tend to spread a hole or an extra electron too widely, which makes such ions too stable. An anion counts only if it holds its electron, in ωB97M-V and at its own structure, since the energy of one that doesn't depends on the basis.", "shared_terms": "Every method's value includes the same spin–orbit shift, from two-component X2C with Boettger's screening, in a split-valence basis, with 30% exact and 70% non-collinear Slater exchange, whose spin part is scaled where a transition metal's spin would otherwise change. In tests that scaling itself lowered a state by up to 0.14 eV (2% of an ionisation energy), and which states had it isn't recorded. The shift can also miss much of a degenerate level's lowering, which matters most in small radicals of heavy metals. Adiabatic values and thresholds are for 0 K, with the same unscaled zero-point energies. Vertical ones have none. An affinity is positive where the anion lies below the neutral.", "neutrals_whose_search_was_refined_in_PBE0-D3(BJ)_in_dft": ["RhCp", "Cp"]}, "checks_against_measurements": ["On 24 measured vertical ionisation energies of transition metals' compounds (d⁰ and d¹⁰ halides and oxides, metallocenes and two carbonyls), ωB97M-V is off by a mean of 0.22 eV (2.3%), which passes the limit of 5% that was set beforehand, as do its trends. It had no case like this one, so this counts as unchecked.", "On 23 measured adiabatic ionisation energies of transition metals' compounds (small oxides, carbonyls, Cp compounds and three monofluorides), ωB97M-V is off by a mean of 0.22 eV (2.9%), which passes the limit of 5% that was set beforehand, as do its trends. It had no case like this one, so this counts as unchecked.", "On 36 measured adiabatic electron affinities of transition metals' compounds (mostly oxides and carbonyls, with only two halides), ωB97M-V is off by a mean of 0.20 eV (9.8%), which passes the limit of 12% that was set beforehand, as do its trends. It had no case like this one, so this counts as unchecked.", "On 14 measured vertical detachment energies (two thirds of them of metal halides' closed-shell anions), ωB97M-V is off by a mean of 0.13 eV (2.7%), but that is too few to judge. It gave no value for 1 more. Its mean signed error is -2.0%, and its largest is 0.22 eV. Its differences between related molecules are 17% off, and 5 of the 5 that are clearly not zero have the right sign. The other methods' mean errors are PBE0-D3(BJ) 11.1% on 14, r²SCAN-D4 15.0% on 14, B2GP-PLYP-D3(BJ) 5.4% on 14, CCSD(T) 1.2% on 14.", "On 16 measured thresholds of dissociative ionisation (of halomethanes, three hydrides and three carbonyls), ωB97M-V is off by a mean of 0.25 eV (2.1%), which passes the limit of 3% that was set beforehand, as do its trends. It had no case like this one, so this counts as unchecked.", "Vertical affinities and the other thresholds have no check of their own."], "check_of_the_search": "120 of these molecules, of up to 25 atoms, were drawn at random and calculated again from other starts, with twice the search. Of 63 main-group ones, 59 kept their ionisation energies and adiabatic affinity within 0.05 eV (about 0.5% of an ionisation energy), and in 1 a value changed by over 0.2 eV or only one search found the ion. Of 57 with a transition metal, 54 kept their ionisation energies and adiabatic affinity within 0.05 eV (about 0.5% of an ionisation energy), and in none a value changed by over 0.2 eV or only one search found the ion.", "check_in_a_second_code": "Psi4 1.11 repeated ωB97M-V's single points for 56 small molecules drawn at random, from its own first guess and with no search for the electronic state. Of 99 adiabatic ionisation energies and affinities, 88 agree within 0.02 eV (about 0.2% of an ionisation energy, or 1% of an affinity), and 9 differ by over 0.1 eV. In 8 of those Psi4's total energies are the higher, as they would be if it stopped in a higher state. The median difference is 0.3 meV. ", "ionisation": {"vertical_ionisation_energy": {"eV": {"ωB97M-V": 5.04, "PBE0-D3(BJ)": 4.96, "r²SCAN-D4": 4.89, "B2GP-PLYP-D3(BJ)": 4.68}, "agreement": "They agree on its sign, and span 0.36 eV (7% of ωB97M-V's).", "of_which_eV": {"spin–orbit": 0.0}}, "adiabatic_ionisation_energy": {"eV": {"ωB97M-V": 4.87, "PBE0-D3(BJ)": 4.76, "r²SCAN-D4": 4.77, "B2GP-PLYP-D3(BJ)": 4.51}, "agreement": "They agree on its sign, and span 0.36 eV (7% of ωB97M-V's).", "of_which_eV": {"zero-point": 0.15, "spin–orbit": 0.0}}, "the_ion's_relaxation_from_the_neutral's_structure_in_ωB97M-V_eV": -0.33, "the_orbital_that_is_emptied_in_ωB97M-V": {"percent_on": {"C 2p": 53, "Rh 4d": 46}, "rms_radius_Å": 2.0, "without_that_electron_it_is_a": "singlet"}}, "attachment": {"adiabatic_electron_affinity": {"eV": {"ωB97M-V": 0.36, "PBE0-D3(BJ)": 0.22, "r²SCAN-D4": 0.24, "B2GP-PLYP-D3(BJ)": 0.05}, "agreement": "They leave its sign open, as one is within 0.05 eV of zero, and span 0.31 eV (86% of ωB97M-V's).", "of_which_eV": {"zero-point": 0.11, "spin–orbit": 0.0}}, "anion's_vertical_detachment_energy": {"eV": {"ωB97M-V": 0.9, "PBE0-D3(BJ)": 0.81, "r²SCAN-D4": 0.75, "B2GP-PLYP-D3(BJ)": 0.71}, "agreement": "They agree on its sign, and span 0.19 eV (21% of ωB97M-V's).", "of_which_eV": {"spin–orbit": -0.05}}, "the_extra_electron's_orbital_in_the_relaxed_anion_in_ωB97M-V": {"percent_on": {"Rh 4d": 53, "C 2p": 46}, "rms_radius_Å": 2.1, "without_that_electron_it_is_a": "doublet"}, "notes": ["At the neutral's structure, RhCp2⁻ isn't bound in these calculations, so no vertical affinity is given."]}, "breaking": {"a_threshold_is": "The least energy that an electron has to bring, for two parts at rest in their lowest forms. An ion can appear later than that, since no barrier or rate of breaking is calculated, and attachment happens only at the molecule's resonances, which aren't calculated either. A negative threshold means that the step gives out energy. To break a bond into neutrals or an ion pair, an electron usually has to excite the molecule first, which can take several eV more than the energy given. Only the breaks that are listed were calculated, and another, such as one within a ligand or the loss of H2 or HX, may need less.", "breaks": [{"parts": [{"species": "RhCp", "name": "(cyclopentadienyl)rhodium", "spins": {"RhCp": "triplet", "RhCp⁺": "doublet", "RhCp⁻": "quartet"}, "in_ωB97M-V_eV": {"adiabatic ionisation energy": 6.57, "adiabatic electron affinity": 0.5}}, {"species": "Cp", "name": "cyclopentadienyl radical", "spins": {"Cp": "doublet", "Cp⁺": "triplet", "Cp⁻": "singlet"}, "in_ωB97M-V_eV": {"adiabatic ionisation energy": 8.32, "adiabatic electron affinity": 1.78}}], "thresholds": [{"bond dissociation energy at 0 K": "RhCp2 → RhCp + Cp", "eV": {"ωB97M-V": 3.68, "PBE0-D3(BJ)": 3.72, "r²SCAN-D4": 3.84, "B2GP-PLYP-D3(BJ)": 4.13}, "agreement": "They agree on its sign, and span 0.45 eV (12% of ωB97M-V's).", "of_which_eV": {"zero-point": -0.14, "spin–orbit": -0.01}}, {"dissociative ionisation": "e⁻ + RhCp2 → RhCp⁺ + Cp + 2 e⁻", "eV": {"ωB97M-V": 10.24, "PBE0-D3(BJ)": 10.26, "r²SCAN-D4": 10.33, "B2GP-PLYP-D3(BJ)": 10.56}, "agreement": "They agree on its sign, and span 0.32 eV (3% of ωB97M-V's).", "of_which_eV": {"zero-point": -0.14, "spin–orbit": -0.01}, "dissociation_energy_of_RhCp2⁺_into_these_in_ωB97M-V_eV": 5.38}, {"dissociative ionisation": "e⁻ + RhCp2 → RhCp + Cp⁺ + 2 e⁻", "eV": {"ωB97M-V": 12.0, "PBE0-D3(BJ)": 11.96, "r²SCAN-D4": 12.04, "B2GP-PLYP-D3(BJ)": 12.32}, "agreement": "They agree on its sign, and span 0.36 eV (3% of ωB97M-V's).", "of_which_eV": {"zero-point": -0.07, "spin–orbit": -0.01}, "dissociation_energy_of_RhCp2⁺_into_these_in_ωB97M-V_eV": 7.13}, {"dissociative attachment": "e⁻ + RhCp2 → RhCp⁻ + Cp", "eV": {"ωB97M-V": 3.17, "PBE0-D3(BJ)": 3.09, "r²SCAN-D4": 3.06, "B2GP-PLYP-D3(BJ)": 3.51}, "agreement": "They agree on its sign, and span 0.45 eV (14% of ωB97M-V's).", "of_which_eV": {"zero-point": -0.17, "spin–orbit": -0.01}, "dissociation_energy_of_RhCp2⁻_into_these_in_ωB97M-V_eV": 3.53}, {"dissociative attachment": "e⁻ + RhCp2 → RhCp + Cp⁻", "eV": {"ωB97M-V": 1.9, "PBE0-D3(BJ)": 1.98, "r²SCAN-D4": 2.16, "B2GP-PLYP-D3(BJ)": 2.3}, "agreement": "They agree on its sign, and span 0.40 eV (21% of ωB97M-V's).", "of_which_eV": {"zero-point": -0.14, "spin–orbit": -0.01}, "dissociation_energy_of_RhCp2⁻_into_these_in_ωB97M-V_eV": 2.26}, {"ion pair": "e⁻ + RhCp2 → RhCp⁺ + Cp⁻ + e⁻", "eV": {"ωB97M-V": 8.46, "PBE0-D3(BJ)": 8.53, "r²SCAN-D4": 8.64, "B2GP-PLYP-D3(BJ)": 8.72}, "agreement": "They agree on its sign, and span 0.26 eV (3% of ωB97M-V's).", "of_which_eV": {"zero-point": -0.14, "spin–orbit": -0.01}}]}], "notes": ["In ωB97M-V the lowest dissociative ionisation here is e⁻ + RhCp2 → RhCp⁺ + Cp + 2 e⁻, at 10.24 eV. It's the lowest in the other methods too.", "In ωB97M-V the lowest dissociative attachment here is e⁻ + RhCp2 → RhCp + Cp⁻, at 1.90 eV. It's the lowest in the other methods too."]}, "structures": [{"species": "RhCp2", "spin": "doublet", "⟨S²⟩_in_ωB97M-V": 0.76, "spins_relaxed": ["doublet", "quartet"], "starts_relaxed": {"by the learned potential": 38, "by DFT": 2}, "in_ωB97X-D3(BJ)": {"parts": [{"part": "Rh", "count": 1, "Hirshfeld_charge_e": 0.31, "Hirshfeld_spin": 0.63}, {"part": "Cp", "count": 2, "distances_Å": {"Rh–C": [2.21, 2.241, 2.242, 2.289, 2.29]}, "Hirshfeld_charge_e": -0.15, "Hirshfeld_spin": 0.19}], "angles_degrees": {"Cp–Rh–Cp": [180]}, "zero_point_energy_eV": 4.55, "atoms_Å": "Rh 0.000 0.000 0.000; C 0.394 -0.113 -2.203; C 1.175 0.970 -1.645; C 0.284 1.953 -1.159; C -1.045 1.434 -1.318; C -0.975 0.208 -2.061; H 0.801 -1.000 -2.688; H 2.263 1.028 -1.642; H 0.553 2.891 -0.675; H -1.963 1.947 -1.030; H -1.820 -0.402 -2.376; C 1.046 -1.434 1.317; C -0.283 -1.954 1.159; C -1.175 -0.971 1.644; C -0.394 0.112 2.203; C 0.975 -0.209 2.061; H 1.964 -1.947 1.030; H -0.552 -2.891 0.673; H -2.263 -1.029 1.640; H -0.801 0.999 2.688; H 1.820 0.401 2.377"}}, {"species": "RhCp2⁺", "spin": "singlet", "spins_relaxed": ["singlet", "triplet"], "starts_relaxed": {"by the learned potential": 32, "by DFT": 3}, "in_ωB97X-D3(BJ)": {"parts": [{"part": "Rh", "count": 1, "Hirshfeld_charge_e": 0.46}, {"part": "Cp", "count": 2, "distances_Å": {"Rh–C": [2.167, 2.167, 2.167, 2.167, 2.167]}, "Hirshfeld_charge_e": 0.27}], "angles_degrees": {"Cp–Rh–Cp": [180]}, "zero_point_energy_eV": 4.701, "atoms_Å": "Rh 0.000 0.000 0.000; C 1.755 1.271 -0.041; C 2.164 -0.100 -0.026; C 1.678 -0.694 1.182; C 0.969 0.310 1.914; C 1.015 1.524 1.158; H 1.962 1.993 -0.830; H 2.738 -0.606 -0.803; H 1.817 -1.731 1.487; H 0.472 0.172 2.874; H 0.560 2.473 1.441; C -1.751 -1.276 0.037; C -1.013 -1.521 -1.164; C -0.971 -0.303 -1.914; C -1.682 0.695 -1.175; C -2.164 0.094 0.030; H -1.955 -2.003 0.823; H -0.556 -2.467 -1.454; H -0.476 -0.158 -2.874; H -1.825 1.734 -1.475; H -2.738 0.594 0.810"}}, {"species": "RhCp2⁻", "spin": "triplet", "⟨S²⟩_in_ωB97M-V": 2.01, "spins_relaxed": ["singlet", "triplet"], "electronic_energies_of_other_low_spins_over_this_one_eV": {"singlet": {"ωB97M-V": 0.33, "PBE0-D3(BJ)": 0.24, "r²SCAN-D4": 0.2, "B2GP-PLYP-D3(BJ)": 0.27, "note": "This is a mixture of spins (⟨S²⟩ is 0.90 in ωB97M-V), so the pure singlet's gap may differ much. It's probably about twice as large."}}, "starts_relaxed": {"by the learned potential": 44, "by DFT": 5}, "in_ωB97X-D3(BJ)": {"parts": [{"part": "Rh", "count": 1, "Hirshfeld_charge_e": 0.26, "Hirshfeld_spin": 1.46}, {"part": "Cp", "count": 1, "distances_Å": {"Rh–C": [2.366, 2.404, 2.42, 2.481, 2.491]}, "Hirshfeld_charge_e": -0.63, "Hirshfeld_spin": 0.27}, {"part": "Cp", "count": 1, "distances_Å": {"Rh–C": [2.375, 2.382, 2.443, 2.454, 2.491]}, "Hirshfeld_charge_e": -0.63, "Hirshfeld_spin": 0.27}], "angles_degrees": {"Cp–Rh–Cp": [180]}, "zero_point_energy_eV": 4.437, "atoms_Å": "Rh 0.000 0.000 0.000; C -2.225 0.058 1.097; C -1.242 0.621 1.962; C -0.317 -0.410 2.309; C -0.732 -1.608 1.654; C -1.910 -1.317 0.907; H -3.061 0.593 0.644; H -1.211 1.654 2.313; H 0.534 -0.309 2.984; H -0.238 -2.579 1.721; H -2.461 -2.020 0.280; C 0.336 1.103 -2.084; C 0.674 -0.273 -2.261; C 1.851 -0.537 -1.500; C 2.241 0.672 -0.856; C 1.307 1.685 -1.216; H -0.500 1.624 -2.553; H 0.142 -0.988 -2.891; H 2.363 -1.498 -1.424; H 3.091 0.794 -0.183; H 1.324 2.723 -0.878"}}], "run_times": ["search over shapes, conformers and spins, with the learned potential OrbMol-v2 (21 atoms): 165 s on 4 vCPUs (AMD EPYC).", "ωB97X-D3(BJ) relaxations of a neutral species, with its vibrations, and its single points in four functionals and with spin–orbit coupling, and its ions at that structure, its Hartree–Fock orbitals and its dipole in small fields, in PySCF (21 atoms): 1,826 s on 16 vCPUs (AMD EPYC).", "search over the ions' shapes, conformers and spins, with the learned potential OrbMol-v2, 3 runs (10 to 21 atoms): 28 to 218 s each on 4 vCPUs (AMD EPYC).", "ωB97X-D3(BJ) relaxations of a cation, with its vibrations, and its single points in four functionals and with spin–orbit coupling, in PySCF (21 atoms): 1,177 s on 16 vCPUs (AMD EPYC).", "ωB97X-D3(BJ) relaxations of an anion, with its vibrations, and its single points in four functionals and with spin–orbit coupling, in PySCF (21 atoms): 2,424 s on 16 vCPUs (AMD EPYC).", "ωB97X-D3(BJ) relaxations of a neutral species, with its vibrations, and its single points in four functionals and with spin–orbit coupling, and its ions at that structure, its Hartree–Fock orbitals and its dipole in small fields, in PySCF (11 atoms): 1,481 s on 8 vCPUs (AMD EPYC).", "ωB97X-D3(BJ) relaxations of a cation, with its vibrations, and its single points in four functionals and with spin–orbit coupling, in PySCF (11 atoms): 581 s on 8 vCPUs (AMD EPYC).", "ωB97X-D3(BJ) relaxations of an anion, with its vibrations, and its single points in four functionals and with spin–orbit coupling, in PySCF (11 atoms): 1,202 s on 8 vCPUs (AMD EPYC).", "ωB97X-D3(BJ) relaxations of a neutral species, with its vibrations, and its single points in four functionals and with spin–orbit coupling, and its ions at that structure, its Hartree–Fock orbitals and its dipole in small fields, in PySCF (10 atoms): 519 s on 4 vCPUs (AMD EPYC).", "ωB97X-D3(BJ) relaxations of a cation, with its vibrations, and its single points in four functionals and with spin–orbit coupling, in PySCF (10 atoms): 537 s on 4 vCPUs (AMD EPYC).", "ωB97X-D3(BJ) relaxations of an anion, with its vibrations, and its single points in four functionals and with spin–orbit coupling, in PySCF (10 atoms): 441 s on 4 vCPUs (AMD EPYC)."]}